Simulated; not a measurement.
{"title": "On BaF₂(111), one Ba atom takes 1 TMEDA", "sort": "ligand addition", "process": "A model of a step in thermal atomic layer etching. Materials and reagents are varied systematically, so this pair needn't be a known or workable etch.", "surface": "BaF₂(111). The reacting atom is one of the top Ba atoms, chosen for its low coordination. It starts with 7 F as neighbours, of which no F is terminal.", "notation": "Each energy is that of its equation's right side less the left, so it's negative where energy is released. What isn't in square brackets is a gas. TMEDA is tetramethylethylenediamine.", "series": [{"series": "On fluorides and fluorinated surfaces, a metal atom takes 1 TMEDA", "what_changes": "the surface", "here": "BaF₂(111)"}, {"series": "On the (111) face of a fluorite difluoride, a metal atom takes 1 TMEDA", "what_changes": "the compound", "here": "BaF₂"}, {"series": "On BaF₂(111), one Ba atom takes 1 of a neutral base", "what_changes": "the ligand", "here": "TMEDA"}], "method": {"slab": "The slab was cut from the crystal, at r²SCAN+rVV10's lattice, as a stoichiometric and nonpolar one whose ending the learned potential PET-MAD chose. Both its sides were relaxed in r²SCAN+rVV10 before its lowest atoms were held. For this record DFT relaxed all but the 18 held atoms of the slab's 81 (Ba₂₇F₅₄), in a periodic cell of 13.07 by 13.07 Å at 60° (1.48 nm²) that is 27.5 Å high.", "dft": "Plane-wave PAW DFT in our DFT code, with a cutoff of 570 eV (around which the plane waves fade out), the Γ point alone, Gaussian smearing of 0.02 eV and a dipole correction. Each gas is one molecule in a box, at the same cutoff. Structures were converged on r²SCAN+rVV10's own forces, to 0.03 eV/Å unless a doubt says otherwise, by our optimiser, in which a learned potential only chooses the next point. Each energy is then a single point with a search for lower electronic states, magnetic ones included. The values in HSE06-D3(BJ), rev-vdW-DF2, RPBE and ωB97M-V are such single points on r²SCAN+rVV10's structures, and not those methods' own minima or saddles. RPBE has no dispersion term, so can put a state that dispersion binds, as it does a large adsorbed molecule, far too high.", "search": "Each changed surface was searched with the potential PET-MAD-S 1.6, learned from r²SCAN without spin, with D3(BJ) added, in 144 to 480 relaxations from random starts, short hot dynamics, ligands placed anew and hops of anions. Only forms in which every ligand is whole and bonded to the reacting atom, and no other metal atom has moved by over 1.6 Å, were counted. Those counts include a deeper search, from new starts and with more moves of anions, for the surface without its Ba atom and 2 F. The vacancy was also searched without the limit on moves, which gained 0.1 eV at most. Molecules' shapes and spins were searched with the learned potential OrbMol-v2. DFT relaxed the lowest one or few of each, and its own lowest is given. A lower form may exist.", "crystal": "The bulk crystal is BaF₂ in the space group Fm-3m, relaxed in r²SCAN+rVV10, with a 6×6×6 mesh of k-points."}, "known_errors": ["This sort of step hasn't been checked against measurements on surfaces.", "A search with twice the effort and another seed led DFT to a form of one of the changed surfaces over 0.1 eV lower in 11 of 46 repeated cases (by up to 1.33 eV). Those repeats were made without any deeper search. On halides, slabs with 1.5 to 2.1 times the atoms changed 12 cases' energies by 0.076 eV on average (2.1% of their mean size), and by at most 0.22. VASP, on the same structures and where it found the same total moments, changed 26 cases' energies by 0.035 eV on average (1.3% of their mean size), and by at most 0.18. A finer k-mesh changed 24 cases' energies by 0.007 eV on average (0.2% of their mean size), and by at most 0.08.", "With two or more ligands on the atom, one search alone can miss a far lower form. ", "Molecules and crystals passed our check of the changes between like cases, against measured or tabulated enthalpies, which include the vibrations that these energies lack. r²SCAN+rVV10's mean errors, with their shares of the enthalpies' mean size, were 0.17 eV (5%) for 19 sublimations of halides, 0.10 eV (9%) for 13 gaseous dimers and adducts, 0.31 eV (33%) for 9 gas reactions that each exchange two to four F for Cl (half of it from InF₃ alone) and 0.33 eV (35%) for 4 reactions that form gaseous acetylacetonates. In the first two groups its values mostly lie above the enthalpies. On r²SCAN+rVV10's structures the four shares were 4, 8, 50 and 52% in HSE06-D3(BJ); 11, 10, 39 and 46% in rev-vdW-DF2; 43, 42, 41 and 53% in RPBE; 4, 5, 35 and 24% in ωB97M-V.", "Energies are electronic ones, extrapolated to no smearing, with no zero-point, thermal or entropy terms and no spin–orbit coupling. They hold for this slab and coverage, and the slab's size wasn't varied for this case.", "These are differences between minima. No barrier was calculated, nor any decomposition of the ligands, and each gas is the one written molecule, though some would condense or form larger ones."], "values": [{"quantity": "energy to take up the last ligand", "definition": "[the starting surface] + TMEDA → [the surface with 1 TMEDA on its Ba atom]", "eV": {"r²SCAN+rVV10": -0.94, "HSE06-D3(BJ)": -1.08, "rev-vdW-DF2": -0.81, "RPBE": 0.17, "ωB97M-V": -0.97}, "agreement": "The 4 methods with dispersion agree on the sign, and span 0.27 eV, or 29% of r²SCAN+rVV10's value. RPBE, without dispersion, has the opposite sign to r²SCAN+rVV10."}, {"quantity": "energy for the atom to leave with its ligands", "definition": "[the surface with 1 TMEDA on its Ba atom] → [the surface without its Ba atom and 2 F] + BaF₂(TMEDA)", "eV": {"r²SCAN+rVV10": 5.68, "HSE06-D3(BJ)": 5.76, "rev-vdW-DF2": 5.16, "RPBE": 3.48, "ωB97M-V": 5.89}, "agreement": "The 4 methods with dispersion agree on the sign, and span 0.73 eV, or 13% of r²SCAN+rVV10's value. RPBE, without dispersion, has the same sign as r²SCAN+rVV10."}, {"quantity": "energy for the atom to leave as its plain halide", "definition": "[the starting surface] → [the surface without its Ba atom and 2 F] + BaF₂", "eV": {"r²SCAN+rVV10": 5.99, "HSE06-D3(BJ)": 5.87, "rev-vdW-DF2": 5.5, "RPBE": 4.29, "ωB97M-V": 6.19}, "agreement": "The 4 methods with dispersion agree on the sign, and span 0.69 eV, or 12% of r²SCAN+rVV10's value. RPBE, without dispersion, has the same sign as r²SCAN+rVV10."}, {"quantity": "energy of the whole removal from this site", "definition": "[the starting surface] + TMEDA → [the surface without its Ba atom and 2 F] + BaF₂(TMEDA)", "eV": {"r²SCAN+rVV10": 4.73, "HSE06-D3(BJ)": 4.67, "rev-vdW-DF2": 4.35, "RPBE": 3.65, "ωB97M-V": 4.92}, "agreement": "The 4 methods with dispersion agree on the sign, and span 0.57 eV, or 12% of r²SCAN+rVV10's value. RPBE, without dispersion, has the same sign as r²SCAN+rVV10."}, {"quantity": "energy of the whole removal from the bulk crystal", "definition": "[one Ba atom's share of the bulk crystal] + TMEDA → BaF₂(TMEDA)", "eV": {"r²SCAN+rVV10": 2.79, "HSE06-D3(BJ)": 2.83, "rev-vdW-DF2": 2.54, "RPBE": 2.14, "ωB97M-V": 2.87}, "agreement": "The 4 methods with dispersion agree on the sign, and span 0.33 eV, or 12% of r²SCAN+rVV10's value. RPBE, without dispersion, has the same sign as r²SCAN+rVV10."}], "states": {"about": "All of these are r²SCAN+rVV10's, unless a key names another method. An atom's number is its place in the cell, and a bonded neighbour is any atom within about 1.3 times the sum of the covalent radii. A slab's gap and edges are those of the whole thin slab at its k-points, surface states and underside included, so they aren't the material's own. Where a molecule has no bound empty level, its LUMO is a state of its box. The dipole is the whole cell's, and is positive where its positive end is on top. Numbers differ from state to state. Positions are those of the reacting atom, its ligands and their bonded neighbours, or of the atoms around a vacancy, with the vacuum along +z.", "each": [{"state": "the starting surface", "formula": "Ba₂₇F₅₄", "bonded_neighbours_Å": {"Ba26": "F46 2.64, F64 2.64, F66 2.64, F72 2.64, F37 2.67, F51 2.67, F59 2.68"}, "bonds_that_tie_it_to_the_surface_Å": {"Ba26": [2.64, 2.64, 2.64, 2.64, 2.67, 2.67, 2.68]}, "bader_charges_e": {"Ba26": 1.72}, "gap_eV": {"r²SCAN+rVV10": 6.94, "HSE06-D3(BJ)": 7.97}, "band_edges_from_the_vacuum_eV": {"r²SCAN+rVV10": {"highest_filled": -7.68, "lowest_empty": -0.74}, "HSE06-D3(BJ)": {"highest_filled": -8.71, "lowest_empty": -0.74}}, "dipole_e_Å": 0.0, "positions_Å": "Ba26 4.36 7.55 13.90; F37 2.18 8.80 12.99; F46 4.36 7.55 11.26; F51 6.54 8.80 12.99; F59 4.36 5.03 12.99; F64 4.36 10.06 14.69; F66 2.18 6.29 14.70; F72 6.53 6.29 14.69"}, {"state": "the surface with 1 TMEDA on its Ba atom", "formula": "Ba₂₇C₆H₁₆N₂F₅₄", "other_starts_relaxed_by_dft_lie_higher_by_eV": [0.0, 0.11, 0.25], "bonded_neighbours_Å": {"Ba26": "F72 2.62, F64 2.66, F51 2.67, F37 2.68, F46 2.69, F66 2.70, F59 2.72, N82 3.14"}, "bonds_that_tie_it_to_the_surface_Å": {"Ba26": [2.62, 2.66, 2.67, 2.68, 2.69, 2.7, 2.72]}, "ligands'_bonds_to_metal_atoms_Å": ["TMEDA: N82–Ba26 3.14, N87–Ba20 3.02"], "rise_from_its_starting_place_Å": 0.08, "bader_charges_e": {"Ba26": 1.71, "N82": -1.04, "N87": -1.04, "sum over the ligands": 0.03}, "gap_eV": {"r²SCAN+rVV10": 4.95, "HSE06-D3(BJ)": 5.55}, "band_edges_from_the_vacuum_eV": {"r²SCAN+rVV10": {"highest_filled": -5.49, "lowest_empty": -0.54}, "HSE06-D3(BJ)": {"highest_filled": -6.18, "lowest_empty": -0.64}}, "dipole_e_Å": 0.32, "positions_Å": "Ba20 8.73 7.53 13.94; Ba26 4.38 7.56 13.97; F37 2.14 6.29 14.71; F46 4.36 7.55 11.28; F51 6.53 8.82 13.02; F59 4.34 5.03 13.00; F64 4.35 10.11 14.74; F66 2.19 8.81 13.01; F72 6.55 6.21 14.56; N82 5.04 7.39 17.04; C83 4.55 8.49 17.86; C84 4.14 6.24 17.16; C85 6.38 6.96 17.42; C86 7.43 8.07 17.35; N87 8.75 7.57 16.96; C88 9.75 8.62 17.13; C89 9.18 6.39 17.71; H90 3.54 8.75 17.56; H91 4.54 8.22 18.94; H92 5.18 9.36 17.73; H93 3.13 6.51 16.84; H94 4.10 5.86 18.20; H95 4.50 5.43 16.52; H96 6.66 6.18 16.71; H97 6.37 6.52 18.43; H98 7.49 8.60 18.32; H99 7.13 8.81 16.60; H100 10.70 8.28 16.73; H101 9.43 9.51 16.59; H102 9.89 8.88 18.20; H103 9.24 6.59 18.80; H104 8.50 5.56 17.55; H105 10.16 6.10 17.35"}, {"state": "TMEDA", "formula": "C₆H₁₆N₂", "bader_charges_e": {"N6": -1.03}}, {"state": "the surface without its Ba atom and 2 F", "formula": "Ba₂₆F₅₂", "other_starts_relaxed_by_dft_lie_higher_by_eV": [0.3, 0.53], "bonded_neighbours_Å": {"F36": "Ba22 2.51, Ba24 2.61, Ba5 2.62", "F50": "Ba20 2.52, Ba26 2.61, Ba12 2.62", "F58": "Ba25 2.57, Ba19 2.57, Ba16 2.67", "F45": "Ba16 2.54, Ba5 2.54, Ba12 2.54", "F62": "Ba24 2.49, Ba26 2.49", "Ba22": "F36 2.51, F52 2.56, F28 2.57, F65 2.59, F43 2.64, F67 2.64", "Ba20": "F50 2.52, F52 2.55, F51 2.57, F64 2.59, F69 2.64, F67 2.64", "Ba25": "F56 2.52, F61 2.56, F58 2.57, F63 2.59, F66 2.63, F43 2.64"}, "gap_eV": {"r²SCAN+rVV10": 5.94, "HSE06-D3(BJ)": 6.9}, "dipole_e_Å": 0.22, "positions_Å": "Ba20 8.79 7.68 13.81; Ba22 13.00 7.68 13.81; Ba25 15.29 3.61 13.82; F36 15.06 8.87 12.99; F45 17.43 7.53 10.93; F50 6.73 8.87 12.99; F58 17.43 4.80 13.03; F62 17.43 10.73 15.13"}, {"state": "BaF₂(TMEDA)", "formula": "BaC₆H₁₆N₂F₂", "other_starts_relaxed_by_dft_lie_higher_by_eV": [0.0], "bonded_neighbours_Å": {"Ba1": "F2 2.27, F3 2.29, N9 2.79, N4 3.01, C11 3.40"}, "bader_charges_e": {"Ba1": 1.6, "F2": -0.83, "F3": -0.83, "N4": -1.06, "N9": -1.07}, "homo_lumo_gap_eV": {"r²SCAN+rVV10": 5.03, "HSE06-D3(BJ)": 5.4}, "positions_Å": "Ba1 10.21 7.73 10.30; F2 8.31 7.53 11.52; F3 10.57 6.29 8.55; N4 10.76 9.85 8.25; C5 11.78 9.04 7.56; C6 11.33 11.15 8.61; C7 9.59 10.05 7.38; C8 8.71 8.82 7.25; N9 8.15 8.37 8.53; C10 7.23 9.33 9.13; C11 7.50 7.07 8.37; H12 11.40 8.04 7.37; H13 12.65 8.95 8.21; H14 12.10 9.52 6.62; H15 10.59 11.74 9.15; H16 11.66 11.72 7.73; H17 12.20 11.00 9.26; H18 9.01 10.88 7.80; H19 9.91 10.37 6.37; H20 7.90 9.06 6.53; H21 9.28 7.99 6.84; H22 6.88 8.91 10.08; H23 6.37 9.54 8.47; H24 7.74 10.27 9.35; H25 7.15 6.74 9.35; H26 8.22 6.36 7.98; H27 6.64 7.14 7.68"}, {"state": "BaF₂", "formula": "BaF₂", "bonded_neighbours_Å": {"Ba1": "F3 2.21, F2 2.21"}, "bader_charges_e": {"Ba1": 1.63, "F3": -0.81}}]}, "run_times": ["r²SCAN+rVV10 relaxation in our DFT code, with the learned potential PET-MAD choosing the steps, 11 runs (78 to 105 atoms): 27 to 159 s each on 16 vCPUs (AMD EPYC, Intel Xeon).", "r²SCAN+rVV10 single point in our DFT code, with a search for lower electronic states, 11 runs (78 to 105 atoms): 38 to 187 s each on 16 vCPUs (AMD EPYC, Intel Xeon).", "search for low forms with the learned potential PET-MAD and D3(BJ), 5 runs (78 to 105 atoms): 840 to 1,328 s each on 16 vCPUs (AMD EPYC, Intel Xeon).", "search for low forms with the learned potential PET-MAD and D3(BJ) (81 atoms): 1,353 s on 32 vCPUs (AMD EPYC).", "rev-vdW-DF2 single point in our DFT code, with a search for lower electronic states, 4 runs (78 to 105 atoms): 28 to 112 s each on 16 vCPUs (AMD EPYC, Intel Xeon).", "RPBE single point in our DFT code, with a search for lower electronic states, 4 runs (78 to 105 atoms): 19 to 48 s each on 16 vCPUs (AMD EPYC, Intel Xeon 6975P-C).", "HSE06-D3(BJ) single point in our DFT code, with a search for lower electronic states, 2 runs (78 to 81 atoms): 11 to 14 s each on one H200.", "ωB97M-V single point in our DFT code, with a search for lower electronic states, 3 runs (78 to 81 atoms): 24 to 29 s each on one H200.", "HSE06-D3(BJ) single point in our DFT code, with a search for lower electronic states, 2 runs (78 to 105 atoms): 15 to 16 s each on one H100.", "ωB97M-V single point in our DFT code, with a search for lower electronic states (105 atoms): 36 s on one H100.", "search for a molecule's low forms with the learned potential OrbMol-v2, 3 runs (3 to 27 atoms): 9 to 80 s each on 8 vCPUs (AMD EPYC, Intel Xeon).", "r²SCAN+rVV10 relaxation of a molecule in our DFT code, with the learned potential OrbMol-v2 choosing the steps, 4 runs (3 to 27 atoms): 15 to 46 s each on 16 vCPUs (AMD EPYC).", "r²SCAN+rVV10 single point of a molecule in our DFT code, with a search for lower electronic states, 2 runs (3 to 24 atoms): 32 to 62 s each on 8 vCPUs (AMD EPYC).", "rev-vdW-DF2 single point of a molecule in our DFT code, with a search for lower electronic states, 2 runs (3 to 24 atoms): 19 to 32 s each on 8 vCPUs (AMD EPYC).", "RPBE single point of a molecule in our DFT code, with a search for lower electronic states, 2 runs (3 to 24 atoms): 9 to 18 s each on 8 vCPUs (AMD EPYC).", "HSE06-D3(BJ) single point of a molecule in our DFT code, with a search for lower electronic states (24 atoms): 14 s on one H200.", "ωB97M-V single point of a molecule in our DFT code, with a search for lower electronic states (24 atoms): 26 s on one H200.", "r²SCAN+rVV10 single point of a molecule in our DFT code, with a search for lower electronic states, 2 runs (27 atoms): 85 to 90 s each on 16 vCPUs (AMD EPYC, Intel Xeon).", "rev-vdW-DF2 single point of a molecule in our DFT code, with a search for lower electronic states (27 atoms): 31 s on 16 vCPUs (AMD EPYC).", "RPBE single point of a molecule in our DFT code, with a search for lower electronic states (27 atoms): 72 s on 16 vCPUs (Intel Xeon).", "HSE06-D3(BJ) single point of a molecule in our DFT code, with a search for lower electronic states (27 atoms): 13 s on one H100.", "ωB97M-V single point of a molecule in our DFT code, with a search for lower electronic states (27 atoms): 21 s on one H100.", "HSE06-D3(BJ) single point of a molecule in our DFT code, with a search for lower electronic states (3 atoms): 23 s on 8 vCPUs (AMD EPYC).", "ωB97M-V single point of a molecule in our DFT code, with a search for lower electronic states (3 atoms): 58 s on 8 vCPUs (AMD EPYC).", "r²SCAN+rVV10 single point of the bulk crystal in our DFT code, with a search for lower electronic states (3 atoms): 4 s on 16 vCPUs (AMD EPYC).", "rev-vdW-DF2 single point of the bulk crystal in our DFT code, with a search for lower electronic states (3 atoms): 3 s on 16 vCPUs (AMD EPYC).", "RPBE single point of the bulk crystal in our DFT code, with a search for lower electronic states (3 atoms): 4 s on 16 vCPUs (AMD EPYC).", "HSE06-D3(BJ) single point of the bulk crystal in our DFT code, with a search for lower electronic states (3 atoms): 32 s on 16 vCPUs (AMD EPYC).", "ωB97M-V single point of the bulk crystal in our DFT code, with a search for lower electronic states (3 atoms): 19 s on one H200."]}